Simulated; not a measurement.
{"formula": "HgBeS2", "space_group": "I-42d", "property": "surface energy and band edges", "of": {"face": "(1 0 1)", "terminations": ["half a plane of Hg, with S at 0.60 Å beneath it as cut", "half a plane of Hg, with S at 0.93 Å beneath it as cut"]}, "method": {"name": "r²SCAN on a slab", "program": "dft"}, "notes": ["The cut leaves half of one plane on each side, and a face that ends in a whole plane can have very different values.", "The cut breaks 9.4 Hg–S (2.56 Å) and 3.1 Be–S (2.12 Å) bonds per nm², for the two new faces together.", "The slab's two sides differ, so its energy and stress are their means, and any pair of numbers is in the order of the terminations.", "The slab is bare and stoichiometric. A learned potential (PET-OMat) chose its cut and starting positions, from which r²SCAN relaxed it, with its middle held.", "The values leave out spin–orbit coupling.", "The remaining notes are on the crystal's structure and ground state.", "The gap in r²SCAN is typically 20 to 30% too narrow, by our tests."], "caution": "Some of these results are doubtful; see the notes after them.", "structure": {"cell": {"a": 5.481, "c": 10.228}, "sites": [["Hg", "4a", 0, 0, 0], ["Be", "4b", 0, 0, 0.5], ["S", "8d", 0.3182, 0.25, 0.125]], "relaxed_in": "r²SCAN", "starting_structure": "a calculated one from the Alexandria database", "slab": {"atoms": 80, "thickness_A": 24.2, "surface_cell": {"a": 6.42, "b": 10.06, "gamma": 99.9}}}, "values": {"mean_surface_energy_J_per_m2": null, "ionisation_energy_eV": null, "electron_affinity_eV": null}, "ground_state": {"method": "r²SCAN", "program": "dft", "energy_above_hull_meV_per_atom": 45, "magnetic_order": "none"}, "notes_on_the_results": {"notes": ["More than 3.5 Å below the face, neighbouring atoms move 0.8 Å against each other as the slab relaxes, so it may no longer be a piece of this crystal. So its figures are unreliable, and none is given as a value."], "on_the_method": {"known_error": "None applies, since it gives no value."}}, "run_times": {"this_property": ["The learned potential PET-OMat, first guess at the structure, which DFT may not use (8 atoms): 20 s on 4 vCPUs (Intel Xeon).", "The learned potential PET-OMat, screening and relaxations of candidate slabs, 3 runs (at most 128 atoms): from 51 s (1 face) to 5.2 min (13 faces) on 16 vCPUs (AMD EPYC), summing to 7.4 min.", "r²SCAN relaxation in a fixed cell, 9 runs (cell with vacuum): from 13 s (24 atoms, 9 k-points, 6 steps) to 2.5 min (80 atoms, 6 k-points, 7 steps) on 16 vCPUs, summing to 8.2 min.", "r²SCAN relaxation in a fixed cell (48 atoms, 6 k-points, cell with vacuum, 5 steps): 4 s on one H100 GPU.", "r²SCAN single point, 8 runs: from 5 s (8 atoms, 104 k-points) to 42 s (48 atoms, 3 k-points, cell with vacuum) on 4 vCPUs, summing to 3.0 min.", "r²SCAN single point, 15 runs: from 15 s (48 atoms, 8 k-points, cell with vacuum) to 5.9 min (80 atoms, 54 k-points, cell with vacuum) on 16 vCPUs (Intel Xeon), summing to 19 min.", "r²SCAN single point with band energies, 5 runs (cell with vacuum): from 45 s (40 atoms, 16 k-points, bands at 20 k-points) to 3.5 min (80 atoms, 8 k-points, bands at 17 k-points) on 16 vCPUs (Intel Xeon), summing to 10 min.", "r²SCAN single point with band energies (8 atoms, 75 k-points, bands at 1 k-point): 6 s on 4 vCPUs (Intel Xeon).", "HSE06 single point with band energies (8 atoms, 75 k-points, bands at 1 k-point): 17 s on 16 vCPUs (AMD EPYC).", "HSE06 single point, 4 runs (cell with vacuum): from 22 s (24 atoms, 4 k-points) to 1.9 min (48 atoms, 6 k-points) on 16 vCPUs (Intel Xeon), summing to 4.8 min.", "Together these used 14 vCPU-hours and 4 s of an H100.", "These runs were for 5 cuts of its faces together."]}}